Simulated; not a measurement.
{"material": "amorphous As₄₀S₃₅Te₂₅", "family": "infrared chalcogenide glasses", "design": {"base": "As", "second": "Te", "second_percent": 25, "third": "S", "third_percent": 35, "fourth": null, "fourth_percent": 0}, "nominal_atomic_percent": {"As": 40.0, "S": 35.0, "Te": 25.0}, "method": "A learned potential (a NEP) cooled 6 melts of about 100 atoms (starting temperature 1200 K) at 0.7 K/ps, under 0.3 GPa, and another, PET-MAD, annealed them. r²SCAN+rVV10 then relaxed each glass's atoms and volume at 0 K. The melts were cooled under a load, which was chosen to bring six trial glasses near their measured densities. So fast a quench leaves more disorder than a real glass has, and the composition may really crystallise or unmix. VASP then calculated the cells in r²SCAN+rVV10 at one k-point, without spin. A cell counts as relaxed if no force is over 0.15 eV/Å. A learned potential proposes how the ions follow a strain or a field, and directions in which it slides are pinned. That can leave one cell's modulus a fifth too high. The moduli are Voigt's averages, an upper bound. Neighbours are counted within 0.4 Å of the sum of their covalent radii but not across four-membered rings, and their means are over the atoms. The mean bond length averages each kind of bond's median. The formation energy is from the elements' crystals and molecules, whose runs had their own cutoff and k-meshes, with no correction. The electrons' responses are plain r²SCAN's. The spectrum is of independent electrons on a finer mesh, with the empty bands raised by HSE06's shift. Tauc's line is fitted where α is 100,000 to 400,000 per cm. The index is at 1550 nm, from that spectrum alone. The index leaves out the defects' absorption, below the Tauc gap or under 0.25 eV in r²SCAN. A nearly gapless cell's index can be a fifth from the others'.", "check_against_measurements": {"summary": "Against measurements on chalcogenide films and glasses, this method's mean error, and its root-mean-square error in a change, were: density 3% low and 4% (32 cases, and 1 with no value); Young's modulus 14% low and 20% (32 cases); index 7% high and 11% (18 cases); dielectric constant κ 4% high and 24% (8 cases, and 2 with no value); Tauc gap 22% low and 29% (27 cases). Over amorphous materials of all sorts, they were 1% high and 2% for 50 bond lengths, and 1% high and 13% for 53 coordination numbers. Between like materials the Tauc gap did no better than predicting no change. There were too few cases to judge dielectric constant κ. No formation energy or thermal conductivity was compared.", "properties": {"density": {"bar": "met", "least_change_taken_as_resolved": "10%"}, "Young's modulus": {"bar": "missed, with an error in a change of 20%, against a bar of 13% and 44% for predicting no change", "least_change_taken_as_resolved": "22%"}, "refractive index": {"bar": "missed, with an error in a change of 11%, against a bar of 3.5% and 22% for predicting no change", "least_change_taken_as_resolved": "13%"}, "mean bond length": {"bar": "missed, with an error in a change of 2.7% among films, against a bar of 2% and 22% for predicting no change", "least_change_taken_as_resolved": "4%"}, "mean coordination number": {"bar": "missed, with an error in a change of 13% (15% among films), against a bar of 10% and 69% for predicting no change", "least_change_taken_as_resolved": "17%"}}, "failed": {"Tauc gap, between like materials": "an error in a change of 29%, against a bar of 9% and 24% for predicting no change"}}, "remarks": ["Tauc's line is fitted to the cells' mean r²SCAN spectrum of independent electrons, raised by that much, where α is 100,000 to 400,000 cm⁻¹."], "density_g_per_cm3": {"mean": 4.169, "standard_error": 0.021, "cells": 5}, "youngs_modulus_gpa": {"mean": 16.624, "standard_error": 0.896, "cells": 5}, "refractive_index": {"mean": 3.137, "standard_error": 0.026, "cells": 4}, "static_dielectric_constant": {"mean": 14.118, "standard_error": 1.731, "cells": 2}, "tauc_gap_ev": {"mean": 1.138, "standard_error": 0.04, "cells": 4}, "mean_coordination": {"mean": 2.416, "standard_error": 0.004, "cells": 5}, "mean_bond_length_angstrom": {"mean": 2.439, "standard_error": 0.002, "cells": 5}, "formation_energy_ev_per_atom": {"mean": 0.01, "standard_error": 0.003, "cells": 5}, "reuss_lower_bound_on_youngs_modulus_gpa": 14.814, "neighbours": {"As": {"As": {"number": 0.55, "median_distance_angstrom": 2.517}, "S": {"number": 1.71, "median_distance_angstrom": 2.278}, "Te": {"number": 0.75, "median_distance_angstrom": 2.655}}, "S": {"As": {"number": 1.954, "median_distance_angstrom": 2.278}, "Te": {"number": 0.029, "median_distance_angstrom": 2.449}}, "Te": {"As": {"number": 1.2, "median_distance_angstrom": 2.655}, "S": {"number": 0.04, "median_distance_angstrom": 2.449}, "Te": {"number": 0.832, "median_distance_angstrom": 2.786}}}, "spectrum": {"note": "Near and below the gap it includes the defect states that so fast a quench leaves.", "photon_energy_ev": [0.1, 0.6, 1.1, 1.6, 2.1, 2.6, 3.1, 3.6, 4.1], "epsilon_2": [0.0, 2.257, 0.761, 2.213, 5.593, 8.215, 9.587, 9.849, 9.955]}, "notes_on_the_results": {"remarks": ["Cell 3 gave no response to a field. Its gap in r²SCAN is under 0.25 eV, which is too narrow for a finite field.", "Cell 4 gave no response to a field. Its gap in r²SCAN is under 0.25 eV, which is too narrow for a finite field.", "Cell 5 gave no relaxation. The relaxation stalled.", "HSE06's highest filled and lowest empty levels at Γ, which may be a defect's, lie 1.28, 1.22, 0.36, 0.55 eV apart in the cells. It puts the six levels on each side of the gap 0.41 eV further apart, on average, than r²SCAN does.", "The cells' own indices are 3.109, 3.207, 3.090, 3.142, and those cells' mean density is 4.158 g/cm³."]}, "run_times": ["melt and quench on a learned NEP in LAMMPS, and an anneal on PET-MAD-S 1.6, 6 runs (100 atoms): 1,160 to 1,302 s each on 4 vCPUs (AMD EPYC).", "r²SCAN+rVV10 relaxation in VASP, 6 runs (100 atoms): 814 to 1,903 s each on 16 vCPUs (AMD EPYC).", "r²SCAN response to a field in VASP, 2 runs (100 atoms): 1,685 to 3,442 s each on 16 vCPUs (AMD EPYC).", "r²SCAN+rVV10 force constants in VASP, 2 runs (100 atoms): 477 to 671 s each on 16 vCPUs (Intel Xeon).", "r²SCAN+rVV10 elastic constants in VASP, 5 runs (100 atoms): 698 to 1,720 s each on 16 vCPUs (AMD EPYC, Intel Xeon).", "HSE06 levels in VASP, 4 runs (100 atoms): 118 to 469 s each on 16 vCPUs (AMD EPYC, Intel Xeon).", "r²SCAN optical spectrum in VASP, 4 runs (100 atoms): 388 to 653 s each on 16 vCPUs (Intel Xeon).", "r²SCAN response to a field in VASP, with no result, 2 runs: 72 to 79 s each on 16 vCPUs (AMD EPYC)."]}